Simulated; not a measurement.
{"formula": "Sr6In2Ga", "space_group": "Fmmm", "property": "plasma frequency and Fermi velocity", "method": {"name": "r²SCAN", "program": "The DFT code and BoltzTraP2 26.3.1", "known_error": "In our tests on 28 metals, its plasma frequencies missed the measured ones by 13% in the median and were mostly too high, most of all in the magnets Fe and FeSn, at 1.7 and 2.6 times the measured."}, "notes": ["BoltzTraP2 interpolated the bands from 1781 irreducible k-points. The sums over the Fermi surface are at 300 K, without spin–orbit coupling. The plasma frequency is Drude's, unscreened. All electrons are taken to have one mean free path λ, which isn't calculated. Correlations that make electrons heavier are left out."], "structure": {"cell": {"a": 5.72, "b": 14.574, "c": 17.175}, "sites": [["Sr", "8h", 0, 0.372, 0], ["Sr", "16m", 0, 0.1336, 0.1621], ["In", "8i", 0, 0, 0.3291], ["Ga", "4a", 0, 0, 0]], "relaxed_in": "r²SCAN", "starting_structure": "a calculated one from the Alexandria database"}, "values": {"plasma_frequency_eV": 3.7, "rms_fermi_velocity_1e5_m_per_s": 5.29, "resistivity_times_mean_free_path_1e-16_ohm_m2": 20.6, "lowest_plasma_frequency_eV": 3.61, "highest_plasma_frequency_eV": 3.78, "resistivity_times_mean_free_path_along_best_axis_1e-16_ohm_m2": 17.8, "resistivity_times_mean_free_path_along_worst_axis_1e-16_ohm_m2": 23.2}, "ground_state": {"method": "r²SCAN", "program": "dft", "energy_above_hull_meV_per_atom": 62, "magnetic_order": "none"}, "notes_on_the_results": {"notes": ["The plasma frequency is 3.78 eV along b, 3.70 along a and 3.61 along c, with a root mean square of 3.70. On their own k-mesh, these sums have 0.74 states per eV and atom at the Fermi level.", "The resistivity times λ is 17.8 × 10⁻¹⁶ Ω m² along b, 21.8 along a and 23.2 along c, with a harmonic mean of 20.6."]}, "run_times": {"this_property": ["r²SCAN single point with band energies, 9 runs (9 atoms, 160 k-points): from 10 s (bands at 44 k-points) to 51 s (bands at 1,781 k-points) on 16 vCPUs (AMD EPYC), summing to 3.7 min.", "BoltzTraP2, band interpolation and Boltzmann transport, 5 runs (9 atoms, 8 bands): from 4 s (44 irreducible k-points) to 18 s (1,781 irreducible k-points) on 4 vCPUs (AMD EPYC), summing to 39 s.", "Together these used 62 vCPU-minutes."]}}